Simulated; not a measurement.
{"material": "amorphous Si₈₃Zr₉Al₈ oxide", "nominal_atomic_percent": {"Al": 2.7, "O": 66.22, "Si": 28.04, "Zr": 3.04}, "how_its_cells_were_made": "The learned potential PET-MAD-S 1.6 cooled 6 melts of about 99 atoms (starting temperature 4100 to 4500 K) at 91 to 99 K/ps, with its pressure corrected to DFT's, to 45% of their starting temperature, and then to 300 K in a few ps. VASP, in r²SCAN+rVV10 without spin, then relaxed each glass's atoms and volume at 0 K. Springs kept the hot anions from pairing. So fast a quench leaves more disorder than a real glass has, and the composition may really crystallise or unmix.", "cell": "Number 1 of 6. One cell's values scatter about the glass's.", "atoms_in_the_cell": {"Al": 2, "O": 65, "Si": 28, "Zr": 3}, "structure": {"method": "A learned potential's quench, last relaxed in r²SCAN+rVV10 by our DFT code.", "cubic_cell_side_angstrom": 11.416, "positions_angstrom": {"Al": [[4.78, 8.37, 0.37], [2.87, 10.73, 10.6]], "O": [[2.56, 4.4, 4.69], [3.02, 9.19, 0.2], [5.8, 10.08, 5.03], [8.47, 9.69, 4.92], [4.77, 3.03, 5.03], [6.14, 5.16, 9.66], [7.35, 0.6, 4.32], [10.62, 7.55, 2.9], [6.88, 2.32, 6.39], [1.36, 11.38, 2.96], [10.5, 7.3, 5.48], [4.08, 8.91, 6.59], [6.29, 0.27, 9.01], [1.07, 7.58, 10.38], [7.95, 11.26, 0.77], [1.39, 6.73, 4.29], [4.89, 3.71, 7.56], [11.08, 0.73, 5.4], [8.65, 0.44, 6.57], [8.71, 0.87, 9.7], [11.34, 3.63, 8.08], [0.08, 3.36, 5.47], [3.96, 1.69, 8.86], [8.94, 8.81, 1.2], [2.0, 3.26, 0.96], [9.11, 2.45, 4.92], [8.95, 9.33, 8.66], [4.27, 3.94, 11.09], [3.39, 6.44, 6.1], [0.21, 1.14, 0.92], [2.48, 3.95, 8.84], [4.7, 0.05, 6.92], [0.42, 9.21, 4.56], [4.73, 7.44, 1.83], [10.23, 11.11, 2.88], [7.03, 9.84, 2.76], [0.27, 8.97, 1.03], [4.85, 7.37, 10.39], [3.77, 5.02, 2.04], [6.12, 5.31, 0.89], [9.77, 5.04, 6.5], [6.79, 3.01, 11.1], [2.74, 0.88, 0.19], [8.5, 7.23, 7.17], [1.02, 5.48, 6.58], [10.09, 6.97, 9.25], [5.23, 0.46, 0.18], [7.39, 7.41, 9.49], [2.74, 2.58, 6.63], [1.22, 10.29, 10.35], [8.18, 6.36, 4.72], [0.4, 5.09, 10.17], [3.19, 10.73, 4.89], [3.94, 10.56, 9.31], [2.67, 1.81, 4.11], [0.89, 2.42, 10.18], [5.77, 7.33, 5.37], [10.45, 6.75, 0.4], [6.5, 4.86, 5.87], [6.32, 9.22, 0.36], [3.89, 0.02, 2.48], [11.15, 2.14, 3.21], [5.96, 5.64, 3.4], [4.31, 2.45, 1.77], [5.3, 6.92, 7.88]], "Si": [[3.5, 3.0, 8.01], [8.75, 7.72, 8.69], [11.19, 6.58, 10.39], [4.7, 0.28, 8.52], [5.9, 6.75, 9.38], [10.36, 8.06, 1.38], [10.71, 2.17, 4.77], [11.24, 4.4, 6.67], [7.97, 1.49, 5.53], [7.56, 9.75, 1.24], [5.15, 5.93, 2.04], [4.63, 7.39, 6.52], [5.77, 3.49, 6.22], [4.43, 10.29, 5.83], [11.41, 0.71, 2.47], [5.87, 4.35, 11.02], [6.6, 6.07, 4.8], [2.1, 5.78, 5.4], [4.16, 0.97, 1.21], [9.22, 6.47, 5.95], [3.55, 3.74, 1.11], [1.39, 1.96, 0.21], [3.15, 2.96, 5.1], [1.34, 8.94, 11.22], [0.08, 7.67, 4.26], [7.17, 10.38, 4.25], [2.78, 0.26, 3.66], [0.93, 3.82, 9.33]], "Zr": [[7.09, 1.07, 10.93], [10.32, 10.44, 4.75], [8.19, 11.12, 8.33]]}}, "density": {"method": "The volume that VASP's r²SCAN+rVV10 gave after the learned potential's quench.", "known_error": "It was 4% from the measured density (root mean square) in 45 oxide glasses and dense films.", "g_per_cm3": 2.4}, "thermal_conductivity": {"method": "Calculated by the harmonic theory of Allen and Feldman, in r²SCAN+rVV10 without spin, by our plane-wave PAW DFT code. That relaxed the cell's atoms again at its volume, to 0.003 eV/Å, and found its force constants by perturbation theory, at 500 eV and Γ. They were interpolated to 4×4×4 wavevectors, with the long-ranged forces of the Born charges. A mode's diffusivity sums its couplings to the others by the heat flux, and we gave that sum's delta function a Gaussian's standard deviation of 1.5 meV, which is four spacings of the lower half of the modes. The modes have Bose–Einstein statistics, and the structure is frozen at every temperature. Anharmonicity, the long free paths of sound waves, any electrons' heat and a film's interfaces are left out.", "known_error": "It usually reads low, and it failed its check on films. For about 55 bulk oxide glasses at room temperature, it gave a median 0.8 of the measured value, and 0.65 to 1.1 for eight in ten. About a quarter of those were measured as diffusivities, which we multiplied by our own heat capacities. For 19 oxide and nitride films the median was 0.8 too, but that range was 0.5 to 1.6, and it predicted the changes between one laboratory's films no better than assuming none. In–Zn and In–Ga–Zn oxides read 0.45 to 0.75, and no oxide of Hf or Zr could be checked. Other temperatures are nearly unchecked, and the cold values can be much lower still, as Si₃N₄'s was at 100 K.", "at_300_k_w_per_m_k": 0.85, "along_x_y_and_z_at_300_k_w_per_m_k": [0.841, 0.838, 0.869], "by_temperature_w_per_m_k": {"100 K": 0.444, "150 K": 0.601, "200 K": 0.71, "250 K": 0.789, "300 K": 0.85, "400 K": 0.933, "500 K": 0.986, "600 K": 1.02}}, "dielectric_response": {"method": "Perturbation theory in r²SCAN+rVV10 by our DFT code, on a shifted 2×2×2 mesh, with the ions' part from the harmonic modes at Γ. One soft mode can dominate that part in a cell.", "known_error": "These weren't themselves checked against measurements. In 356 oxide cells both constants were a median 2% above those of a method in VASP, whose static constant erred by about 25% against measured oxides. That one was 1.6 to 1.8 times too high for five of nine films with much La or Zr, and only 0.4 to 0.6 of the four highest measured constants, those of Nb₂O₅, SrTa₂O₆, LaLuO₃ and a bismuth borate.", "electronic_dielectric_constant": 2.26, "static_dielectric_constant": 4.48, "mean_born_charges_e": {"Al": 2.62, "O": -1.65, "Si": 3.23, "Zr": 3.88}}, "run_times": ["r²SCAN+rVV10 relaxation, perturbation theory with a field and Allen–Feldman sums in our DFT code (98 atoms): 458 s on 16 vCPUs (AMD EPYC)."]}